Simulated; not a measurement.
{"material": "amorphous SiO₂/largely crystalline HfO₂ with an oxide layer of 75% Ta and 25% P", "family": "dipole layers between amorphous silica and largely crystalline hafnia", "design": {"dopant": "Ta", "codopant": "P", "share": 25}, "added_cations_1e14_per_cm2": {"P": 1.81, "Ta": 5.44}, "method": "Learned potentials made this structure. NEP89 quenched the two films, and PET-MAD relaxed them, and then, with every mass set to 25 u, melted the middle of the stack at 5000 K, held it at 3200 K for 4.5 ps, cooled it to 1400 K in 9 ps and then to 100 K, and relaxed it. r²SCAN at 500 eV (PAW, Γ point, dipole correction) then relaxed it for up to 12 steps, towards 0.12 eV/Å. Atoms tagged 0 stayed where the potentials put them, and those tagged 2 moved as one body. The undoped stacks' and crystalline oxides' values were calculated beforehand in the DFT code, with the same PAW files. A threshold shift is the vacuum step of a blank, which is the same stack with a layer of HfO₂, less this stack's. In trials with P alone, no chain of bonds joined the silica to the hafnia in 3 of 16 cells. The shift of such a cell is that of two separate faces with the oxide between them, and not of a bonded gate stack.", "check_against_measurements": "This method missed its check: for six elements, differences between mean shifts were 0.32 V off, where 0.25 was allowed and predicting no change gives 0.44. That supports a large change's direction, and not its size. The other quantities are unchecked.", "limits": "There is no silicon channel, gate metal or fixed charge, and the layer was put at the interface by hand. The potentials have no explicit long-range electrostatics. PET-MAD's energies favour large dipoles more than r²SCAN's do, so it probably exaggerates differences between layers. The slab's free faces can set its gap. The melt's height is fixed by an assumed volume for each oxide, which the added thickness mostly repeats.", "note": "This is one small glass. Its step scatters from glass to glass by 0.6 to 1.2 V, depending on the layer, so only the mean of many is a prediction. A state's shares are as the DFT code divides it among the atoms, and another division would give other shares.", "zero_of_the_shifts": "The blank only adds HfO₂ to HfO₂, which should shift nothing, yet its vacuum step lies 0.26 ± 0.05 V from that of the stack with no layer, for an unknown cause. So the zero of these shifts is unsure by about that much, and those from the blank were mostly more negative than the measured ones. This layer's mean shift is negative from the blank and positive from the stack with no layer, so the calculation doesn't show which way it moves a threshold.", "threshold_shift_of_all_cells_V": {"mean": -0.209, "standard_error": 0.077, "cells": 125, "mean_from_the_stack_with_no_layer": 0.042}, "r2SCAN": {"vacuum_step_hafnia_less_silica_eV": -1.363, "slab_gap_eV": 3.671, "highest_filled_state_shares": {"Si": 0.0, "O": 0.94, "Hf": 0.06, "Ta": 0.0, "P": 0.0}, "lowest_empty_state_shares": {"Si": 0.0, "O": 0.48, "Hf": 0.51, "Ta": 0.01, "P": 0.0}, "threshold_shift_V": 0.203, "largest_force_left_eV_per_angstrom": 0.103, "dopants": {"P": {"effective_coordination_number": 3.96, "oxygen_bond_angstrom": 1.535, "share_of_its_oxygens_on_Si": 0.12, "share_of_its_oxygens_on_Hf": 0.38}, "Ta": {"effective_coordination_number": 4.85, "oxygen_bond_angstrom": 1.916, "share_of_its_oxygens_on_Si": 0.26, "share_of_its_oxygens_on_Hf": 0.44}}, "Si_O_Si_bridges": 44, "oxygens_on_one_Si": 8, "O_O_bonds": 0}, "structure_from_the_learned_potentials": {"cell_angstrom": [10.5, 10.5, 30.0], "elements": "Si Si O O Si O Si O Si Si O O O O O O Si O O Si O O Si O O O O O Si O O O O Si O O Si Si O O Si O Si Si O O Si Si O O O O O O Si O O O O O O O Si O O Si O Si Si O O Si O O O O O O Hf O Hf O O O Hf O O O O O O O Hf O O Hf O O O Hf O Hf Hf Hf Hf O Hf O Hf Hf O Hf O O O O O Hf O O Hf Hf O O Hf Hf O O O O O O O O O Hf Hf O O O Hf O Hf Hf O O O O O O O Ta O Ta O Ta Ta O O P O O Ta O O Ta O P O O O O", "tags": "0101000011100001110111100100111111100110000111000101011000111001111011102221111221112111112212221111212212212112212121122121211112111222112111121111111111111111111111111111", "positions_angstrom": [[4.026, 0.804, 6.012], [8.806, 4.193, 10.112], [7.85, 9.579, 5.166], [7.912, 4.636, 8.865], [6.425, 9.243, 5.924], [7.815, 1.216, 8.38], [9.622, 6.257, 5.841], [5.628, 2.714, 8.659], [3.51, 8.639, 11.835], [2.772, 2.469, 10.684], [3.343, 7.406, 10.776], [0.784, 2.546, 5.321], [5.471, 4.987, 5.372], [0.204, 5.222, 5.141], [9.85, 6.064, 7.46], [7.295, 7.007, 9.899], [6.915, 2.004, 9.489], [1.84, 9.724, 9.125], [6.724, 6.075, 7.433], [6.819, 5.803, 8.963], [10.318, 4.328, 9.539], [3.528, 3.747, 10.062], [1.417, 4.319, 12.624], [9.876, 7.841, 5.494], [8.093, 5.905, 5.332], [4.855, 9.507, 11.594], [2.8, 4.302, 5.26], [1.184, 4.244, 7.334], [7.941, 6.733, 11.366], [6.227, 1.007, 10.565], [1.688, 6.084, 9.036], [2.078, 1.777, 9.401], [7.531, 0.382, 14.98], [4.661, 4.002, 8.956], [5.459, 5.239, 9.601], [3.598, 0.368, 7.545], [8.024, 10.09, 8.289], [1.904, 6.67, 10.528], [6.574, 4.478, 16.824], [4.524, 2.376, 5.856], [1.084, 0.961, 5.624], [5.212, 10.276, 5.54], [9.383, 9.387, 5.736], [8.893, 9.527, 11.205], [10.433, 4.277, 13.258], [3.818, 1.483, 11.389], [1.238, 4.073, 5.722], [2.177, 0.593, 8.334], [4.113, 4.438, 7.513], [5.595, 0.917, 13.207], [6.049, 7.687, 5.525], [3.312, 8.068, 13.33], [2.629, 0.649, 5.144], [8.093, 9.602, 9.814], [8.48, 9.917, 14.069], [6.734, 9.429, 7.526], [9.28, 9.691, 7.341], [1.032, 0.646, 7.212], [8.049, 2.783, 10.429], [1.69, 2.968, 11.766], [0.796, 7.839, 10.598], [10.432, 10.447, 5.043], [4.257, 4.004, 5.956], [8.31, 10.322, 12.505], [8.668, 5.274, 11.315], [1.172, 9.406, 10.551], [10.331, 10.209, 10.903], [0.467, 5.274, 8.354], [5.142, 0.612, 11.682], [8.941, 7.97, 11.628], [2.28, 9.698, 11.679], [6.55, 6.152, 5.839], [5.544, 9.88, 24.145], [8.01, 8.461, 22.803], [2.995, 10.003, 24.258], [7.173, 10.114, 20.581], [10.165, 5.419, 16.112], [0.181, 1.288, 22.197], [0.05, 1.97, 17.032], [0.018, 10.031, 24.301], [9.846, 1.457, 23.948], [1.37, 8.166, 18.266], [0.33, 8.256, 22.304], [7.576, 6.406, 20.755], [9.613, 4.794, 23.816], [4.752, 10.232, 15.701], [6.484, 8.694, 18.578], [5.919, 3.396, 19.192], [1.024, 3.204, 20.721], [0.036, 5.187, 22.084], [3.106, 6.661, 24.186], [8.034, 4.609, 22.632], [4.395, 1.941, 18.322], [0.61, 3.12, 24.095], [8.479, 6.486, 24.276], [6.766, 10.065, 22.575], [5.574, 8.193, 14.452], [0.92, 1.218, 18.79], [5.389, 5.13, 22.046], [7.657, 3.126, 18.116], [5.574, 1.404, 22.34], [5.258, 9.354, 19.977], [4.249, 8.343, 23.697], [1.939, 3.116, 22.569], [1.573, 4.209, 18.969], [2.762, 8.37, 22.282], [1.651, 10.066, 22.652], [3.629, 1.839, 14.956], [4.301, 1.157, 23.949], [10.082, 1.746, 20.183], [10.204, 3.325, 18.449], [9.671, 8.136, 23.853], [0.419, 6.546, 24.157], [5.388, 8.531, 21.888], [2.84, 4.908, 22.342], [8.802, 2.904, 16.208], [5.827, 1.847, 24.957], [0.001, 6.779, 17.612], [2.89, 5.739, 19.895], [8.697, 3.066, 24.657], [6.975, 6.435, 22.759], [9.024, 5.026, 20.506], [8.085, 0.976, 23.228], [6.002, 1.792, 17.023], [4.369, 5.044, 23.851], [4.721, 4.744, 20.128], [3.122, 0.431, 17.817], [4.945, 0.72, 19.668], [9.854, 10.19, 20.116], [3.525, 3.121, 24.02], [8.65, 1.202, 18.288], [3.419, 3.31, 19.52], [1.817, 5.694, 17.511], [5.598, 6.873, 24.133], [2.779, 1.252, 22.428], [1.732, 6.57, 22.588], [3.197, 6.968, 18.273], [8.501, 3.062, 20.309], [6.057, 4.399, 24.637], [0.11, 5.744, 19.436], [7.105, 6.741, 18.203], [3.569, 8.717, 19.168], [8.35, 9.786, 19.007], [6.886, 2.914, 23.718], [7.296, 6.998, 16.339], [0.086, 8.049, 15.891], [8.238, 8.357, 14.281], [4.175, 4.071, 16.349], [8.218, 5.072, 18.573], [5.947, 3.161, 14.768], [3.697, 7.475, 16.38], [5.777, 1.194, 15.089], [2.037, 2.953, 17.287], [9.491, 4.238, 14.933], [8.046, 5.191, 14.376], [2.586, 3.211, 15.41], [1.857, 9.999, 18.818], [8.934, 7.881, 18.393], [6.837, 6.707, 12.518], [0.518, 9.458, 15.586], [5.441, 5.601, 14.861], [0.35, 10.347, 16.862], [3.864, 8.693, 15.042], [2.448, 4.364, 13.903], [5.159, 6.22, 18.797], [6.962, 6.929, 14.435], [10.084, 10.141, 14.522], [5.575, 4.347, 15.689], [1.973, 9.551, 15.149], [1.978, 10.17, 20.618], [1.64, 5.598, 11.688], [0.682, 2.703, 15.22]]}, "structure_after_r2SCAN": {"cell_angstrom": [10.5, 10.5, 30.0], "elements": "Si Si O O Si O Si O Si Si O O O O O O Si O O Si O O Si O O O O O Si O O O O Si O O Si Si O O Si O Si Si O O Si Si O O O O O O Si O O O O O O O Si O O Si O Si Si O O Si O O O O O O Hf O Hf O O O Hf O O O O O O O Hf O O Hf O O O Hf O Hf Hf Hf Hf O Hf O Hf Hf O Hf O O O O O Hf O O Hf Hf O O Hf Hf O O O O O O O O O Hf Hf O O O Hf O Hf Hf O O O O O O O Ta O Ta O Ta Ta O O P O O Ta O O Ta O P O O O O", "tags": "0101000011100001110111100100111111100110000111000101011000111001111011102221111221112111112212221111212212212112212121122121211112111222112111121111111111111111111111111111", "positions_angstrom": [[4.026, 0.804, 6.012], [8.816, 4.19, 10.109], [7.85, 9.579, 5.166], [7.913, 4.648, 8.874], [6.425, 9.243, 5.924], [7.815, 1.216, 8.38], [9.622, 6.257, 5.841], [5.628, 2.714, 8.659], [3.574, 8.602, 11.832], [2.78, 2.463, 10.686], [3.38, 7.384, 10.761], [0.784, 2.546, 5.321], [5.471, 4.987, 5.372], [0.204, 5.222, 5.141], [9.85, 6.064, 7.46], [7.29, 6.997, 9.934], [6.917, 2.006, 9.489], [1.871, 9.731, 9.153], [6.724, 6.075, 7.433], [6.819, 5.814, 8.966], [10.323, 4.318, 9.53], [3.543, 3.737, 10.067], [1.484, 4.31, 12.681], [9.876, 7.841, 5.494], [8.093, 5.905, 5.332], [4.892, 9.506, 11.578], [2.8, 4.302, 5.26], [1.184, 4.244, 7.334], [7.962, 6.718, 11.39], [6.241, 1.023, 10.583], [1.696, 6.057, 9.058], [2.073, 1.782, 9.403], [7.55, 0.314, 14.998], [4.666, 4.003, 8.953], [5.462, 5.239, 9.6], [3.598, 0.368, 7.545], [8.024, 10.09, 8.289], [1.938, 6.642, 10.547], [6.665, 4.395, 16.924], [4.524, 2.376, 5.856], [1.084, 0.961, 5.624], [5.212, 10.276, 5.54], [9.383, 9.387, 5.736], [8.925, 9.518, 11.212], [10.51, 4.269, 13.34], [3.815, 1.461, 11.389], [1.238, 4.073, 5.722], [2.177, 0.593, 8.334], [4.113, 4.438, 7.513], [5.601, 0.911, 13.223], [6.049, 7.687, 5.525], [3.467, 7.997, 13.322], [2.629, 0.649, 5.144], [8.122, 9.611, 9.821], [8.529, 9.868, 14.097], [6.734, 9.429, 7.526], [9.28, 9.691, 7.341], [1.032, 0.646, 7.212], [8.06, 2.782, 10.42], [1.721, 2.974, 11.786], [0.831, 7.813, 10.617], [10.432, 10.447, 5.043], [4.257, 4.004, 5.956], [8.368, 10.296, 12.538], [8.7, 5.266, 11.317], [1.212, 9.378, 10.576], [10.372, 10.184, 10.924], [0.467, 5.274, 8.354], [5.154, 0.615, 11.693], [8.968, 7.958, 11.625], [2.315, 9.631, 11.723], [6.55, 6.152, 5.839], [5.659, 9.83, 24.253], [8.124, 8.411, 22.911], [3.109, 9.953, 24.367], [7.232, 10.05, 20.684], [10.227, 5.338, 16.215], [0.308, 1.246, 22.319], [0.149, 1.884, 17.128], [0.132, 9.981, 24.41], [9.96, 1.407, 24.057], [1.475, 8.084, 18.349], [0.44, 8.192, 22.415], [7.708, 6.358, 20.871], [9.727, 4.744, 23.924], [4.728, 10.189, 15.677], [6.587, 8.612, 18.68], [6.017, 3.3, 19.288], [1.138, 3.128, 20.824], [0.154, 5.126, 22.19], [3.22, 6.611, 24.294], [8.148, 4.559, 22.74], [4.474, 1.846, 18.43], [0.724, 3.07, 24.203], [8.593, 6.436, 24.384], [6.88, 10.015, 22.684], [5.671, 8.097, 14.615], [0.984, 1.09, 18.88], [5.499, 5.065, 22.144], [7.749, 3.051, 18.221], [5.688, 1.354, 22.448], [5.36, 9.265, 20.08], [4.363, 8.293, 23.805], [2.053, 3.066, 22.678], [1.67, 4.131, 19.071], [2.876, 8.32, 22.391], [1.765, 10.016, 22.76], [3.695, 1.851, 15.027], [4.415, 1.107, 24.058], [10.19, 1.668, 20.301], [10.308, 3.219, 18.564], [9.786, 8.086, 23.962], [0.533, 6.496, 24.266], [5.49, 8.468, 22.002], [2.954, 4.858, 22.45], [8.899, 2.832, 16.32], [5.941, 1.797, 25.065], [0.102, 6.713, 17.703], [2.992, 5.657, 19.976], [8.811, 3.016, 24.766], [7.089, 6.385, 22.867], [9.134, 4.958, 20.617], [8.199, 0.926, 23.336], [6.02, 1.684, 17.077], [4.483, 4.994, 23.959], [4.821, 4.663, 20.224], [3.226, 0.334, 17.896], [5.0, 0.627, 19.782], [9.873, 10.14, 20.324], [3.64, 3.071, 24.128], [8.728, 1.113, 18.393], [3.519, 3.232, 19.626], [1.91, 5.606, 17.592], [5.712, 6.823, 24.241], [2.893, 1.202, 22.536], [1.847, 6.52, 22.696], [3.311, 6.882, 18.347], [8.62, 2.986, 20.441], [6.172, 4.349, 24.745], [0.206, 5.66, 19.523], [7.219, 6.675, 18.284], [3.674, 8.622, 19.263], [8.447, 9.706, 19.138], [7.001, 2.864, 23.826], [7.458, 6.91, 16.422], [0.101, 7.991, 15.986], [8.314, 8.304, 14.31], [4.257, 4.059, 16.435], [8.298, 4.984, 18.696], [6.025, 3.1, 14.86], [3.737, 7.417, 16.451], [5.804, 1.138, 15.121], [2.144, 2.855, 17.395], [9.58, 4.157, 15.024], [8.132, 5.114, 14.465], [2.67, 3.218, 15.51], [1.975, 9.907, 18.909], [9.043, 7.795, 18.528], [6.907, 6.671, 12.59], [0.566, 9.378, 15.626], [5.557, 5.54, 14.951], [0.477, 10.284, 16.896], [3.923, 8.596, 15.07], [2.516, 4.323, 13.958], [5.269, 6.132, 18.892], [7.076, 6.855, 14.513], [10.119, 10.09, 14.59], [5.668, 4.286, 15.782], [1.999, 9.4, 15.126], [2.056, 10.095, 20.713], [1.698, 5.594, 11.742], [0.767, 2.68, 15.326]]}, "run_times": ["melt and quench of 2 cells with the learned potential PET-MAD, 64 runs (172 atoms): 3,131 to 8,071 s each on 4 vCPUs (AMD EPYC).", "r²SCAN relaxation, 128 runs (172 atoms): 114 to 1,486 s each on 16 vCPUs (AMD EPYC, Intel Xeon).", "HSE06 single point, 4 runs (172 atoms): 612 to 1,026 s each on 16 vCPUs (AMD EPYC, Intel Xeon)."]}